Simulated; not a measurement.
{"formula": "CaNi2AsP", "space_group": "I4mm", "property": "relaxed structure and formation energy", "method": {"name": "r²SCAN", "program": "dft", "known_error": "On compounds other than oxides and halides in our tests, it missed measured formation enthalpies by 0.06 eV per atom and volumes by 1.6% on average. Its competing phases and elements may have used one too. Put on one zero, their energies agreed within 0.13 meV per atom in nine of ten, but about one magnetic run in fifty ended in another state."}, "notes": ["A learned potential took the relaxation's first steps, and DFT finished it. No distortion of lower symmetry was looked for, except any that an order of spins or orbitals brings, so the crystal may be unstable against one.", "The hull is built from a list of measured and predicted phases of these elements, in the same method. Most of those were relaxed by a learned potential and then loosely by DFT, which in a few left the potential's cell as it was.", "In our tests the cohesive energies of 22 transition metals missed by 0.4 eV per atom on average, and a compound carries its elements' errors in proportion.", "The states at the Fermi level are averaged over about 0.1 eV.", "Our list of phases has no other structure of this formula, so none was compared."], "structure": {"cell": {"a": 3.961, "c": 9.684}, "sites": [["Ca", "2a", 0, 0, 0], ["Ni", "4b", 0, 0.5, 0.2418], ["As", "2a", 0, 0, 0.3746], ["P", "2a", 0, 0, 0.6323]], "relaxed_in": "r²SCAN", "before_relaxation": {"source": "a calculated one from the Open Quantum Materials Database", "space_group": "I4mm", "cell": {"a": 3.991, "c": 9.692}, "sites": [["Ca", "2a", 0, 0, 0], ["Ni", "4b", 0, 0.5, 0.2416], ["As", "2a", 0, 0, 0.3752], ["P", "2a", 0, 0, 0.6319]]}}, "values": {"formation_energy_eV_per_atom": -0.819, "energy_above_hull_meV_per_atom": 29, "cohesive_energy_eV_per_atom": 4.35, "band_gap_eV": 0.0, "states_at_fermi_level_per_eV_per_atom": 0.44, "unenhanced_sommerfeld_coefficient_mJ_per_K2_per_mol_of_atoms": 1.03, "density_g_per_cm3": 5.76, "volume_Å3_per_atom": 15.19, "magnetic_order": "none", "dimensions_of_bonding": 3, "is_polar": true, "nearest_neighbours_Å": {"Ni–P": 2.25, "Ni–As": 2.36, "Ca–As": 3.05}, "neighbours": {"Ca": "4 As at 3.05 Å, 4 Ni at 3.07 Å and 4 P at 3.08 Å [1 more P at 3.56 Å]", "Ni": "2 P at 2.25 Å, 2 As at 2.36 Å and 4 Ni at 2.80 Å [NiP₂As₂ tetrahedron, angles 105 to 124°]", "As": "4 Ni at 2.36 Å, 1 P at 2.49 Å and 4 Ca at 3.05 Å", "P": "4 Ni at 2.25 Å, 1 As at 2.49 Å and 4 Ca at 3.08 Å"}, "shortest_distances_of_other_pairs_Å": {"Ca–Ca": 3.96}, "lowest_mixture_of_other_formulas": [{"formula": "CaNi5P3", "space_group": "Cmcm", "share_of_atoms": 0.6, "formation_energy_eV_per_atom": -0.77, "structure_is_by_analogy": true}, {"formula": "CaAs", "space_group": "P-62m", "share_of_atoms": 0.222, "formation_energy_eV_per_atom": -1.288, "structure_is_from": "the Materials Project"}, {"formula": "CaNi2As2", "space_group": "I4/mmm", "share_of_atoms": 0.111, "formation_energy_eV_per_atom": -0.726, "structure_is_from": "the Materials Project"}, {"formula": "NiAs2", "space_group": "Pnnm", "share_of_atoms": 0.067, "formation_energy_eV_per_atom": -0.28, "structure_is_from": "the Materials Project"}], "energy_above_that_mixture_meV_per_atom": 29}, "notes_on_the_results": {"notes": ["Through its 4 P, Ca shares edges with 4 Ca, and corners with 4 Ca (Ca–P–Ca 131°). That count leaves out Ni and As.", "The formation energy is relative to fcc Ca, ferromagnetic fcc Ni, black As (not its usual form) and black P (measured enthalpies usually start from red P or else from white P, which lies higher).", "No lower state came from starting with parallel or opposed spins."]}, "run_times": {"relaxation_and_ground_state": ["The learned potential PET-OMat, first guess at the structure, which DFT may not use (5 atoms): 9 s on 4 vCPUs (AMD EPYC).", "r²SCAN single point, 12 runs: from 6 s (5 atoms, 400 k-points, light settings) to 26 s (10 atoms, 256 k-points, spin-polarised, light settings) on 4 vCPUs (AMD EPYC), summing to 2.4 min.", "r²SCAN relaxation, 2 runs (5 atoms, 5 steps): 12 s (512 k-points) and 19 s (1,125 k-points) on 4 vCPUs (AMD EPYC).", "r²SCAN single point with band energies (5 atoms, 576 k-points, bands at 284 k-points): 21 s on 4 vCPUs (AMD EPYC).", "Together these used 14 vCPU-minutes."]}}